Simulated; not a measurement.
{"formula": "Ba4Hf3S10", "space_group": "I4/mmm", "property": "surface energy and band edges", "of": {"face": "(0 0 1)", "termination": "S, with Ba at 0.44 Å beneath it as cut"}, "method": {"name": "r²SCAN+rVV10 on a slab, with HSE06 for the band edges that are marked so", "program": "dft", "known_error": "In our tests on ten faces, ionisation energies were on average 0.4 eV off in HSE06 and 0.8 in r²SCAN, and up to 1.1 and 1.7 too low (MgO), and seven faces' affinities 0.3 and 0.4 eV off on average, and up to 0.9 and 1.2; the surface energy is untested."}, "notes": ["The cut breaks 8.1 Ba–S (3.10 Å) bonds per nm², for the two new faces together.", "The slab is bare and stoichiometric. A learned potential (PET-OMat) chose its cut and starting positions, from which r²SCAN+rVV10 relaxed it, with its middle held. A reconstruction may have been missed.", "The values leave out spin–orbit coupling."], "caution": "The crystal's structure or ground state is in some doubt; see the notes after the results.", "structure": {"cell": {"a": 4.962, "c": 35.46}, "sites": [["Ba", "4e", 0, 0, 0.2999], ["Ba", "4e", 0, 0, 0.4322], ["Hf", "2a", 0, 0, 0], ["Hf", "4e", 0, 0, 0.1425], ["S", "4c", 0, 0.5, 0], ["S", "4e", 0, 0, 0.0703], ["S", "4e", 0, 0, 0.2125], ["S", "8g", 0, 0.5, 0.1389]], "relaxed_in": "r²SCAN+rVV10", "starting_structure": "a calculated one from the Materials Project", "slab": {"atoms": 34, "thickness_A": 35.5, "surface_cell": {"a": 4.96, "b": 4.96, "gamma": 90.0}}}, "values": {"surface_energy_J_per_m2": 0.46, "ionisation_energy_eV": 4.41, "electron_affinity_eV": 3.45, "ionisation_energy_hse06_eV": 4.72, "electron_affinity_hse06_eV": 3.28, "gap_at_face_eV": 0.96, "tensile_surface_stress_averaged_over_directions_N_per_m": 0.5, "outer_atoms_move_out_from_slab_middle_A": {"S": 0.01}}, "ground_state": {"method": "r²SCAN+rVV10", "program": "dft", "energy_above_hull_meV_per_atom": 10, "magnetic_order": "none"}, "notes_on_the_results": {"notes": ["The remaining notes are on the crystal's structure and ground state.", "At its size, the gap in r²SCAN+rVV10 is typically 20 to 40% too narrow, by our tests, and can be under half the real one."]}, "run_times": {"this_property": ["The learned potential PET-OMat, first guess at the structure, which DFT may not use (17 atoms): 12 s on 4 vCPUs (AMD EPYC).", "The learned potential PET-OMat, screening and relaxations of candidate slabs, 4 runs: from 77 s (at most 128 atoms, 1 face) to 11 min (at most 128 atoms, 12 faces) on 16 vCPUs (AMD EPYC), summing to 22 min.", "r²SCAN+rVV10 relaxation in a fixed cell, 7 runs (cell with vacuum): from 7 s (17 atoms, 25 k-points, 5 steps) to 7.5 min (170 atoms, 6 k-points, 8 steps) on 16 vCPUs (AMD EPYC), summing to 19 min.", "r²SCAN+rVV10 single point, 3 runs (17 atoms): from 15 s (16 k-points, cell with vacuum) to 29 s (36 k-points, cell with vacuum) on 4 vCPUs, summing to 68 s.", "r²SCAN+rVV10 single point, 9 runs: from 17 s (34 atoms, 36 k-points, cell with vacuum) to 6.1 min (170 atoms, 6 k-points, cell with vacuum) on 16 vCPUs (AMD EPYC), summing to 18 min.", "r²SCAN+rVV10 single point with band energies, 2 runs (cell with vacuum): 30 s (34 atoms, 36 k-points, bands at 17 k-points) and 4.5 min (136 atoms, 6 k-points, bands at 13 k-points) on 16 vCPUs (AMD EPYC).", "r²SCAN+rVV10 single point with band energies (17 atoms, 49 k-points, bands at 1 k-point): 14 s on 4 vCPUs (AMD EPYC).", "HSE06 single point with band energies, 2 runs (17 atoms, 49 k-points, bands at 1 k-point): 60 s to 2.2 min each on 16 vCPUs.", "HSE06 single point (17 atoms, 16 k-points, cell with vacuum): 2.5 min on 16 vCPUs (AMD EPYC).", "r²SCAN+rVV10 relaxation in a fixed cell (170 atoms, 6 k-points, cell with vacuum, 7 steps): 12 min on 16 vCPUs (AMD EPYC).", "r²SCAN+rVV10 single point, 2 runs (cell with vacuum): 36 s (85 atoms, 4 k-points) and 5.0 min (170 atoms, 6 k-points) on 16 vCPUs (AMD EPYC).", "r²SCAN+rVV10 single point with band energies, 2 runs (170 atoms, 6 k-points, bands at 10 k-points, cell with vacuum): 8.3 to 12 min each on 16 vCPUs (AMD EPYC).", "HSE06 single point (85 atoms, 4 k-points, cell with vacuum): 8.4 min on 16 vCPUs (AMD EPYC).", "Together these used 31 vCPU-hours.", "These runs were for 4 cuts of its faces together."]}}